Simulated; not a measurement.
{"formula": "AuSO4", "space_group": "C2/c", "property": "magnetic ground state among collinear orders", "method": {"name": "r²SCAN", "program": "our DFT code", "known_error": "On insulators without a U in our tests, it told rightly whether a magnet has a net moment or is an antiferromagnet in 124 of 135, missed measured ordered moments by 0.4 μB on average, and gave an order to 9 of 22 that really have none. Its competing phases and elements may have used any of our builds. Put on one zero, their energies agreed within 0.13 meV per atom in nine of ten, but about one magnetic run in fifty ended in another state."}, "notes": ["The moments are spins alone, and a site's is that within a sphere whose radius is about 0.4 of its atom's shortest bond.", "A label such as O1 counts that element's sites, in the structure's order.", "The values with spin–orbit coupling rest on a further run, with no atom moved and the spins started along c. All the others leave it out."], "caution": "Some of these results are doubtful; see the notes after them.", "structure": {"cell": {"a": 8.063, "b": 5.197, "c": 8.284, "beta": 96.78}, "sites": [["Au", "4c", 0.25, 0.25, 0], ["S", "4e", 0, 0.0833, 0.25], ["O", "8f", 0.013, 0.2443, 0.104], ["O", "8f", 0.1534, 0.0779, 0.7755]], "relaxed_in": "r²SCAN", "starting_structure": "a calculated one from the Alexandria database"}, "values": {"magnetic_order": "antiferromagnetic", "kind_of_order_is_decided_in_this_method": true, "net_moment_μB_per_formula_unit": 0.0, "site_moments_μB": {"Au": [0.53, -0.53], "O1": [0.06, -0.06], "O2": [0.07, -0.07]}, "with_spin_orbit": {"sizes_of_spin_moments_μB": {"Au": 0.51}}, "without_it_on_the_same_k_points": {"sizes_of_spin_moments_μB": {"Au": 0.53}}, "list_of_orders": [{"order": "the ground state's order (spins opposed in none of the Au–Au pairs at 4.80 Å, all at 4.89 Å and all at 5.41 Å)", "energy_meV_per_magnetic_atom": -3.8}, {"order": "spins opposed in half of the Au–Au pairs at 4.80 Å, half at 4.89 Å and all at 5.41 Å", "energy_meV_per_magnetic_atom": -2.2}, {"order": "spins opposed in all of the Au–Au pairs at 4.80 Å, all at 4.89 Å and none at 5.41 Å", "energy_meV_per_magnetic_atom": -2.1}, {"order": "spins opposed in none of the Au–Au pairs at 4.80 Å, half at 4.89 Å and half at 5.41 Å", "energy_meV_per_magnetic_atom": -2.1}, {"order": "parallel spins", "energy_meV_per_magnetic_atom": 0}]}, "ground_state": {"method": "r²SCAN", "program": "our DFT code", "energy_above_hull_meV_per_atom": 68}, "repeats": [{"of": "relaxation and ground state", "report": ["VASP relaxed AuSO₄ again in r²SCAN, from our DFT code's structure but with its own starting spins, with VASP's own PAW files and energies of the elements. Our DFT code's values are in brackets.", "It has space group C2/c, with a = 8.067 Å (8.063 Å), b = 5.180 Å (5.197 Å), c = 8.276 Å (8.284 Å), β = 97.00° (96.78°), and no atom shifted by more than 0.008 Å within the cell.", "Formation energy: −0.853 eV per atom (−0.856).", "Volume: 14.30 Å³ per atom (14.36).", "Gap: 0.57 eV (1.07).", "Net moment: 1.00 μB per formula unit (0.00).", "Largest site moment: 0.53 μB (0.53).", "Magnetism: undecided, since the lowest states are too close to rank with confidence. One has opposed spins and no net moment, and the results here are for another, which is ferromagnetic, with a net moment of 1.00 μB per formula unit (μ₀M = 0.136 T). The moments within atomic spheres, whose radii are about 0.4 of each atom's shortest bond and so grow with it, are Au 0.53, O1 0.09, O2 0.07 μB.", "No state is clearly lower than this one, of those found from nine collinear starts. On the structure relaxed from parallel spins, rougher runs with fewer k-points give the states these energies in meV per Au, by the share of Au–Au pairs that are opposed: all at 4.79 Å and all at 4.88 Å, −7.9; none at 4.79 Å and all at 4.88 Å, −3.9; none at 4.79 Å and half at 4.88 Å, −3.1; all at 4.79 Å and none at 4.88 Å, −2.4; parallel, 0. With each relaxed and with the full k-points, the best other state lies 2.8 meV per Au lower. That is within these runs' error, and here parallel spins are shown. The gap depends on the order: in r²SCAN and on the same k-points, the other state, with opposed spins and no net moment, has a gap that is 0.47 eV wider. The list leaves out further states, from −2.1 up."], "run_times": {"this_calculation": ["VASP, r²SCAN single point, 6 runs (12 atoms, light settings): from 1.7 min (96 k-points) to 6.0 min (96 k-points, spin-polarised) on 4 vCPUs, summing to 26 min.", "VASP, r²SCAN single point, 11 runs (spin-polarised): from 84 s (12 atoms, 96 k-points, light settings) to 17 min (24 atoms, 60 k-points) on 16 vCPUs, summing to 73 min.", "The learned potential PET-OMat, finite-difference Hessian to precondition DFT's relaxation, 2 runs: 7 s (12 atoms) and 9 s (24 atoms) on 4 vCPUs (AMD EPYC).", "VASP, r²SCAN relaxation (12 atoms, 64 k-points, spin-polarised, 3 steps): 5.0 min on 16 vCPUs (AMD EPYC).", "VASP, r²SCAN relaxation, 2 runs (24 atoms, 60 k-points, spin-polarised, 3 steps): 14 to 15 min each on 32 vCPUs (AMD EPYC).", "VASP, r²SCAN single point with band energies (12 atoms, 120 k-points, bands at 263 k-points, spin-polarised): 15 min on 16 vCPUs (AMD EPYC).", "Together these used 42 vCPU-hours."]}}], "notes_on_the_results": {"notes": ["By their coarse meshes of k-points, the list's energies can be several meV off.", "The crystal lies 68 meV per atom above another structure of this formula, a measured one (COD 1510264) in space group Pbca.", "Spins are parallel out to 4.80 Å, and opposed in all of the Au–Au pairs at 4.89 Å and in none at 5.20 Å. The spins form alternating (001) layers, 4.1 Å apart.", "This is the lowest state found from 14 collinear starts. The list's distances and energies, per Au, are from rougher runs with fewer k-points, on the structure relaxed from parallel spins. With the two compared states relaxed and with the full k-points, this state lies 4.0 meV per Au below parallel spins. The list leaves out further states, from +0.4 up.", "Without a U, the gap in r²SCAN of a compound with moments on an open d shell can be several times too narrow."]}}